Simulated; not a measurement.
{"formula": "HfS3", "space_group": "P2_1/m", "property": "lattice thermal conductivity", "of": {"temperature_K": 300}, "method": {"name": "the phonons' Boltzmann equation with three-phonon, four-phonon and isotope scattering, and wave-like tunnelling between branches, on forces from r²SCAN+rVV10", "program": "The DFT code, phono3py 4.13 and FourPhonon 1.3, with our own scripts for the force constants", "known_error": "In our test of r²SCAN+rVV10 near 300 K on 14 crystals of layers or chains, and none of molecules, it was typically a factor of 1.4 from the measured value, and mostly too high."}, "notes": ["The conductivity is a mean over directions, for the perfect lattice as it is at 0 K, whether or not that survives to this temperature.", "The force constants were fitted to the forces in 178 randomly displaced supercells, with Born charges found by perturbation theory with r²SCAN.", "Across weak bonds the value is the least sure: in three layered crystals, other random supercells moved it by 11 to 24%, and the ratio of the best direction to the worst by up to 37%.", "The strongest bonds set the cubic forces' share, which says little of a loosely held atom.", "The carriers' medians are weighted by the heat that each mode carries, and that of the free path needn't be the product of the other two. These medians follow whichever modes still carry the heat, so more scattering can raise them.", "The carriers' speed along a direction is only its part that way, and the figures that name no direction are of the mean.", "Branches are counted from the lowest at each wavevector.", "The phonons' mesh has 1,309 wavevectors, and a listed mode's share of the heat is that of all its equivalent wavevectors together. The modes nearest Γ also stand for the longer waves that the mesh misses, so their shares, and those of the lowest frequencies, depend on the mesh.", "Tunnelling between branches is in the conductivity, and is left out of the shares of the heat and of the medians. Tunnelling isn't calculated again for any figure in grains, with one isotope or without four-phonon scattering.", "The grains' walls are taken to scatter every phonon.", "Wavevectors q are in the reciprocal axes of the conventional cell.", "The values leave out spin–orbit coupling.", "The remaining notes are on the crystal's structure and ground state.", "The gap in r²SCAN+rVV10 is typically 20 to 30% too narrow, by our tests."], "structure": {"cell": {"a": 5.104, "b": 3.596, "c": 8.987, "beta": 97.43}, "sites": [["Hf", "2e", 0.2149, 0.25, 0.3453], ["S", "2e", 0.0302, 0.25, 0.8277], ["S", "2e", 0.6233, 0.25, 0.8301], ["S", "2e", 0.7377, 0.25, 0.4466]], "relaxed_in": "r²SCAN+rVV10", "starting_structure": "a calculated one from the Materials Project"}, "values": {"conductivity_W_per_m_K": 12, "conductivity_by_axis_W_per_m_K": {"a": 11, "b": 24, "c": 1.8}, "principal_conductivities_W_per_m_K": [1.6, 11, 24], "isotopically_pure_conductivity_W_per_m_K": 12, "conductivity_in_100_nm_grains_W_per_m_K": 6.3, "lattice_thermal_diffusivity_mm2_per_s": 6.9, "isochoric_heat_capacity_MJ_per_m3_K": 1.8, "heat_carriers": {"median_free_path_nm": 97, "median_speed_km_per_s": 2.5, "median_lifetime_ps": 31, "percent_of_heat_capacity_that_carries_half_the_heat": 1.2}, "heat_carriers_along_the_best_direction": {"median_speed_km_per_s": 2.5, "median_lifetime_ps": 31, "percent_of_heat_capacity_that_carries_half_the_heat": 0.71}, "heat_carriers_along_the_worst_direction": {"median_speed_km_per_s": 1.6, "median_lifetime_ps": 94, "percent_of_heat_capacity_that_carries_half_the_heat": 0.09}, "frequency_below_which_heat_is_carried_cm-1": {"50%": 55, "90%": 135}, "percent_of_heat_by_frequency_cm-1": {"0 to 25": 12, "25 to 50": 34, "50 to 75": 24, "75 to 100": 12, "100 to 125": 5, "125 to 150": 4, "150 to 175": 1, "175 to 200": 1, "200 to 225": 2, "over 225": 3}, "percent_of_heat_by_branch": {"1": 18, "2": 24, "3": 34, "4": 6, "5": 4, "6": 2, "7 to 24": 12}, "modes_that_carry_the_most_heat": [{"branch": 3, "at": "q = (0, 1/17, 0)", "equivalent_wavevectors": 2, "frequency_cm-1": 30, "speed_km_per_s": 5.3, "lifetime_ps": 250, "percent_of_heat": 4.3}, {"branch": 3, "at": "q = (1/11, 1/17, 0)", "equivalent_wavevectors": 4, "frequency_cm-1": 37, "speed_km_per_s": 4.6, "lifetime_ps": 120, "percent_of_heat": 2.6}, {"branch": 3, "at": "q = (0, 1/17, 1/7)", "equivalent_wavevectors": 4, "frequency_cm-1": 32, "speed_km_per_s": 4.9, "lifetime_ps": 97, "percent_of_heat": 2.4}, {"branch": 2, "at": "q = (1/11, 0, 0)", "equivalent_wavevectors": 2, "frequency_cm-1": 15, "speed_km_per_s": 2.5, "lifetime_ps": 580, "percent_of_heat": 2.4}, {"branch": 2, "at": "q = (0, 1/17, 0)", "equivalent_wavevectors": 2, "frequency_cm-1": 14, "speed_km_per_s": 2.6, "lifetime_ps": 540, "percent_of_heat": 2.1}, {"branch": 3, "at": "q = (1/11, 1/17, −1/7)", "equivalent_wavevectors": 4, "frequency_cm-1": 38, "speed_km_per_s": 4.4, "lifetime_ps": 110, "percent_of_heat": 2.1}, {"branch": 1, "at": "q = (0, 1/17, 1/7)", "equivalent_wavevectors": 4, "frequency_cm-1": 16, "speed_km_per_s": 2.3, "lifetime_ps": 260, "percent_of_heat": 1.4}, {"branch": 3, "at": "q = (1/11, 1/17, 1/7)", "equivalent_wavevectors": 4, "frequency_cm-1": 39, "speed_km_per_s": 4.3, "lifetime_ps": 80, "percent_of_heat": 1.4}], "heat_capacity_weighted_anharmonic_linewidth_percent_of_frequency": 1.3, "cubic_forces_at_classical_thermal_displacements_percent_of_harmonic": 16, "four_phonon_percent_of_heat_carrying_phonons_scattering": 9, "tunnelling_percent_of_conductivity": 1}, "ground_state": {"method": "r²SCAN+rVV10", "program": "dft", "energy_above_hull_meV_per_atom": 0, "magnetic_order": "none"}, "notes_on_the_results": {"notes": ["The direction of the lowest principal value lies 1° from the normal to a and b.", "The conductivity would be 12% higher without four-phonon scattering, and 5% lower in the relaxation-time approximation.", "Our own correction for the longest sound waves, which phono3py's mesh samples poorly, gives 10% of the conductivity.", "A separate calculation of its harmonic spectrum, by frozen waves, found no imaginary mode at its own wavevectors."]}, "run_times": {"this_property": ["Drawing of randomly displaced supercells: 2 s on 4 vCPUs (AMD EPYC).", "r²SCAN+rVV10 single point, 124 runs: from 10 s (24 atoms, 20 k-points) to 81 s (40 atoms, 2×2×2 k-mesh) on 16 vCPUs, summing to 46 min.", "r²SCAN+rVV10 single point, 58 runs: from 23 s (24 atoms, 12 k-points) to 61 s (32 atoms, 2×2×2 k-mesh) on 4 vCPUs (AMD EPYC), summing to 32 min.", "r²SCAN DFPT permittivity and Born charges with their ground state (8 atoms, 96 k-points, 640-point k-mesh for the field's response in a reduced basis): 5.2 min on 16 vCPUs (AMD EPYC).", "phono3py and FourPhonon, phonon Boltzmann transport with three-phonon scattering and randomly sampled four-phonon processes, after a fit of force constants to given forces (8 atoms, 1,309 three-phonon q-points): 4.6 min on 16 vCPUs (Intel Xeon).", "Together these used 17 vCPU-hours."]}}